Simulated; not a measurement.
{"series": "HfO2 with 2 Al on cation sites and 2 X on cation sites, in a cell of 32 formula units, stress-free", "what_changes": "the element X", "about": "These values are gathered from the members' own records, and the series may have further members that aren't given here. A pair of members is compared in the methods that have both. The methods disagree on it if two put it in opposite orders, each by more than any stated margin, and it's otherwise too close to tell if one is within that margin. Signs are counted likewise. A percentage is null where the mean size is within the margin. Agreement between methods doesn't show that they're right.", "quantities": [{"quantity": "the monoclinic (P2₁/c) phase's energy over the polar phase's, in meV per formula unit", "methods_and_checks": ["DFT, from structures that the learned potential PET-MAD proposed. Each semilocal functional has its own relaxations, and any other method is a single point on those of r²SCAN+rVV10. The nearest checks against measurements follow, for r²SCAN+rVV10. The tetragonal phase's energy over the monoclinic's at 0 K, against the heats of that change in hot HfO2 and ZrO2: 28% too high on 2 values (mark 30%); the change is 98% off. This missed our marks. Whether the dopants with which one lab found a high remanent polarisation (Y, La, Sr, Ba, Nd, Sm and Er) favour polar over monoclinic HfO2, at 6.25%, more than those with a low one (Al, Ga, In, Mg, Co and Ni): 42 of 42 pairs go the right way. This met our marks. The order within either group wasn't tested. Which way HfO2's phases move with more Y, Sr, Ba, Mg or Ce, against experiment: 5 of 6 go the right way. This met our marks. The wrong one is Mg's."], "members": [{"member": "Nb", "r²SCAN+rVV10": -45.1, "r²SCAN": -61.0, "PBEsol": -60.2, "LDA": -50.7, "HSE06": -69.4}, {"member": "Ta", "r²SCAN+rVV10": -46.5, "r²SCAN": -62.5, "PBEsol": -61.5, "LDA": -51.8, "HSE06": -70.9}, {"member": "V", "r²SCAN": -48.7, "PBEsol": -50.6, "HSE06": -56.6}, {"member": "P", "note": "No value, as the polar phase distorted past our own limits for counting it as that phase, or changed its variant."}]}, {"quantity": "the tetragonal (P4₂/nmc) phase's energy over the polar phase's, in meV per formula unit", "methods_and_checks": ["DFT, from structures that the learned potential PET-MAD proposed. Each semilocal functional has its own relaxations, and any other method is a single point on those of r²SCAN+rVV10. The nearest checks against measurements follow, for r²SCAN+rVV10. The tetragonal phase's energy over the monoclinic's at 0 K, against the heats of that change in hot HfO2 and ZrO2: 28% too high on 2 values (mark 30%); the change is 98% off. This missed our marks. Whether the dopants with which one lab found a high remanent polarisation (Y, La, Sr, Ba, Nd, Sm and Er) favour polar over monoclinic HfO2, at 6.25%, more than those with a low one (Al, Ga, In, Mg, Co and Ni): 42 of 42 pairs go the right way. This met our marks. The order within either group wasn't tested. Which way HfO2's phases move with more Y, Sr, Ba, Mg or Ce, against experiment: 5 of 6 go the right way. This met our marks. The wrong one is Mg's."], "members": [{"member": "Nb", "note": "Its own record lists a doubt. The cell that is listed as tetragonal is so only on average. It has distorted with the cell's own period, and only 39% of the Hf and Zr that could have eight bonds keep them. An undistorted tetragonal phase would lie higher.", "r²SCAN+rVV10": 26.7, "r²SCAN": 18.9, "PBEsol": 24.3, "LDA": 29.0}, {"member": "Ta", "note": "Its own record lists a doubt. The cell that is listed as tetragonal is so only on average. It has distorted with the cell's own period, and only 29% of the Hf and Zr that could have eight bonds keep them. An undistorted tetragonal phase would lie higher.", "r²SCAN+rVV10": 27.0, "r²SCAN": 18.8, "PBEsol": 23.8, "LDA": 29.6, "HSE06": 14.4}, {"member": "V", "note": "Its own record lists a doubt. The cell that is listed as tetragonal is so only on average. It has distorted with the cell's own period, and only 57% of the Hf and Zr that could have eight bonds keep them. An undistorted tetragonal phase would lie higher.", "r²SCAN": -13.5, "PBEsol": -14.3, "HSE06": -24.5}, {"member": "P", "note": "No value, as the polar phase distorted past our own limits for counting it as that phase, or changed its variant."}]}, {"quantity": "the polar phase's gap, in eV", "methods_and_checks": ["DFT, from structures that the learned potential PET-MAD proposed. Each semilocal functional has its own relaxations, and any other method is a single point on those of r²SCAN+rVV10. The gap counts a defect's level. The nearest checks against measurements follow. The HSE06 gap, against a film of Hf0.5Zr0.5O2: 6% too high on 1 value (mark 10%). This met our marks."], "members": [{"member": "Nb", "r²SCAN+rVV10": 3.58, "r²SCAN": 3.59, "PBEsol": 3.17, "LDA": 3.18, "HSE06": 4.71}, {"member": "Ta", "r²SCAN+rVV10": 4.28, "r²SCAN": 4.28, "PBEsol": 3.78, "LDA": 3.76, "HSE06": 5.44}, {"member": "V", "r²SCAN+rVV10": 2.17, "r²SCAN": 2.24, "PBEsol": 1.92, "LDA": 1.66, "HSE06": 3.34}, {"member": "P", "note": "No value, as the polar phase distorted past our own limits for counting it as that phase, or changed its variant."}], "agreement": {"margin": 0.03, "all methods": {"on_each_member's_sign": {"agree": 3, "disagree": 0}, "on_each_pair's_order": {"agree": 3, "disagree": 0}}, "r²SCAN against r²SCAN+rVV10": {"on_each_member's_sign": {"agree": 3, "disagree": 0}, "on_each_pair's_order": {"agree": 3, "disagree": 0}, "mean_difference": 0.0267, "mean_absolute_difference_as_percent_of_the_mean_size": 0.8, "mean_absolute_difference_in_changes_between_members_as_percent_of_their_mean_size": 3.3}, "PBEsol against r²SCAN+rVV10": {"on_each_member's_sign": {"agree": 3, "disagree": 0}, "on_each_pair's_order": {"agree": 3, "disagree": 0}, "mean_difference": -0.387, "mean_absolute_difference_as_percent_of_the_mean_size": 11.6, "mean_absolute_difference_in_changes_between_members_as_percent_of_their_mean_size": 11.8}, "LDA against r²SCAN+rVV10": {"on_each_member's_sign": {"agree": 3, "disagree": 0}, "on_each_pair's_order": {"agree": 3, "disagree": 0}, "mean_difference": -0.477, "mean_absolute_difference_as_percent_of_the_mean_size": 14.3, "mean_absolute_difference_in_changes_between_members_as_percent_of_their_mean_size": 5.7}, "HSE06 against r²SCAN+rVV10": {"on_each_member's_sign": {"agree": 3, "disagree": 0}, "on_each_pair's_order": {"agree": 3, "disagree": 0}, "mean_difference": 1.15, "mean_absolute_difference_as_percent_of_the_mean_size": 34.5, "mean_absolute_difference_in_changes_between_members_as_percent_of_their_mean_size": 1.9}}}, {"quantity": "the barrier to uniform reversal by the tetragonal structure, in meV per formula unit", "methods_and_checks": ["DFT, from structures that the learned potential PET-MAD proposed. Each semilocal functional has its own relaxations, and any other method is a single point on those of r²SCAN+rVV10. A barrier is its top over the starting state, so it leaves out the larger climb from any lower structure on the way. Barriers have no measured values. The nearest checks against measurements follow, for r²SCAN+rVV10. The steepest slope of a uniform reversal's energy against its polarisation, on the route where it's least, against the coercive fields along c of (111) HfO2 films with Ce, Y or Zr: 7.7 times as large on 5 values (mark 50%). This missed our marks. Films switch by nuclei and moving walls."], "members": [{"member": "Nb", "r²SCAN+rVV10": 48.9, "r²SCAN": 42.3, "PBEsol": 50.9, "LDA": 55.7, "HSE06": 38.1}, {"member": "Ta", "r²SCAN+rVV10": 53.9, "r²SCAN": 46.6, "PBEsol": 54.4, "LDA": 59.0, "HSE06": 43.2}, {"member": "V", "note": "Its own record lists a doubt. In r²SCAN, the reversed state of the route by the tetragonal structure relaxed to a structure nearer to the Pbcn phase.", "r²SCAN+rVV10": 27.4, "PBEsol": 29.1, "LDA": 40.4, "HSE06": 21.2}, {"member": "P", "note": "No value, as the polar phase distorted past our own limits for counting it as that phase, or changed its variant."}], "agreement": {"margin": 2.0, "all methods": {"on_each_member's_sign": {"agree": 3, "disagree": 0}, "on_each_pair's_order": {"agree": 3, "disagree": 0}}, "PBEsol against r²SCAN+rVV10": {"on_each_member's_sign": {"agree": 3, "disagree": 0}, "on_each_pair's_order": {"agree": 3, "disagree": 0}, "mean_difference": 1.4, "mean_absolute_difference_as_percent_of_the_mean_size": 3.2, "mean_absolute_difference_in_changes_between_members_as_percent_of_their_mean_size": 5.7}, "LDA against r²SCAN+rVV10": {"on_each_member's_sign": {"agree": 3, "disagree": 0}, "on_each_pair's_order": {"agree": 3, "disagree": 0}, "mean_difference": 8.3, "mean_absolute_difference_as_percent_of_the_mean_size": 19.1, "mean_absolute_difference_in_changes_between_members_as_percent_of_their_mean_size": 29.8}, "HSE06 against r²SCAN+rVV10": {"on_each_member's_sign": {"agree": 3, "disagree": 0}, "on_each_pair's_order": {"agree": 3, "disagree": 0}, "mean_difference": -9.23, "mean_absolute_difference_as_percent_of_the_mean_size": 21.3, "mean_absolute_difference_in_changes_between_members_as_percent_of_their_mean_size": 17.4}, "r²SCAN against r²SCAN+rVV10": {"on_each_member's_sign": {"agree": 2, "disagree": 0}, "on_each_pair's_order": {"agree": 1, "disagree": 0}, "mean_difference": -6.95, "mean_absolute_difference_as_percent_of_the_mean_size": 13.5, "mean_absolute_difference_in_changes_between_members_as_percent_of_their_mean_size": 14.0}}}, {"quantity": "the barrier to uniform reversal across the cation planes, in meV per formula unit", "methods_and_checks": ["DFT, from structures that the learned potential PET-MAD proposed. Each semilocal functional has its own relaxations, and any other method is a single point on those of r²SCAN+rVV10. A barrier is its top over the starting state, so it leaves out the larger climb from any lower structure on the way. Barriers have no measured values. The nearest checks against measurements follow, for r²SCAN+rVV10. The steepest slope of a uniform reversal's energy against its polarisation, on the route where it's least, against the coercive fields along c of (111) HfO2 films with Ce, Y or Zr: 7.7 times as large on 5 values (mark 50%). This missed our marks. Films switch by nuclei and moving walls."], "members": [{"member": "Nb", "r²SCAN+rVV10": 154.0, "r²SCAN": 168.8, "PBEsol": 153.7, "LDA": 150.1, "HSE06": 183.9}, {"member": "Ta", "r²SCAN+rVV10": 157.9, "r²SCAN": 172.5, "PBEsol": 157.5, "LDA": 153.8, "HSE06": 188.5}, {"member": "V", "r²SCAN+rVV10": 136.1, "r²SCAN": 155.5, "PBEsol": 134.1, "LDA": 129.8, "HSE06": 171.6}, {"member": "P", "note": "No value, as the polar phase distorted past our own limits for counting it as that phase, or changed its variant."}], "agreement": {"margin": 2.0, "all methods": {"on_each_member's_sign": {"agree": 3, "disagree": 0}, "on_each_pair's_order": {"agree": 3, "disagree": 0}}, "r²SCAN against r²SCAN+rVV10": {"on_each_member's_sign": {"agree": 3, "disagree": 0}, "on_each_pair's_order": {"agree": 3, "disagree": 0}, "mean_difference": 16.3, "mean_absolute_difference_as_percent_of_the_mean_size": 10.9, "mean_absolute_difference_in_changes_between_members_as_percent_of_their_mean_size": 22.0}, "PBEsol against r²SCAN+rVV10": {"on_each_member's_sign": {"agree": 3, "disagree": 0}, "on_each_pair's_order": {"agree": 3, "disagree": 0}, "mean_difference": -0.9, "mean_absolute_difference_as_percent_of_the_mean_size": 0.6, "mean_absolute_difference_in_changes_between_members_as_percent_of_their_mean_size": 7.8}, "LDA against r²SCAN+rVV10": {"on_each_member's_sign": {"agree": 3, "disagree": 0}, "on_each_pair's_order": {"agree": 3, "disagree": 0}, "mean_difference": -4.77, "mean_absolute_difference_as_percent_of_the_mean_size": 3.2, "mean_absolute_difference_in_changes_between_members_as_percent_of_their_mean_size": 11.0}, "HSE06 against r²SCAN+rVV10": {"on_each_member's_sign": {"agree": 3, "disagree": 0}, "on_each_pair's_order": {"agree": 3, "disagree": 0}, "mean_difference": 32.0, "mean_absolute_difference_as_percent_of_the_mean_size": 21.4, "mean_absolute_difference_in_changes_between_members_as_percent_of_their_mean_size": 25.7}}}, {"quantity": "the barrier on the lowest free path found, in meV per formula unit", "methods_and_checks": ["DFT, from structures that the learned potential PET-MAD proposed. Each semilocal functional has its own relaxations, and any other method is a single point on those of r²SCAN+rVV10. A barrier is its top over the starting state, so it leaves out the larger climb from any lower structure on the way. On a free path the rows of atoms needn't reverse in step, so its barrier depends on the cell's size. The main method is r²SCAN+rVV10. The other methods have only the saddle that is highest in the main one. Barriers have no measured values. The nearest checks against measurements follow, for r²SCAN+rVV10. The steepest slope of a uniform reversal's energy against its polarisation, on the route where it's least, against the coercive fields along c of (111) HfO2 films with Ce, Y or Zr: 7.7 times as large on 5 values (mark 50%). This missed our marks. Films switch by nuclei and moving walls."], "members": [{"member": "Nb", "PBEsol": 36.9, "LDA": 40.3}, {"member": "Ta", "r²SCAN+rVV10": 40.2, "PBEsol": 39.1, "LDA": 42.2}, {"member": "V", "note": "Its own record lists a doubt. In PET-MAD the free path passes through a structure 19 meV per formula unit below both polar states. The barrier that is given counts from the start, and the climb out of that structure is larger. The structure found as the free path's top lies no higher than an end of its path in HSE06 (1.6 meV per formula unit), so it's no top there, and isn't given as a barrier.", "r²SCAN+rVV10": 11.4, "r²SCAN": 6.5, "PBEsol": 13.2, "LDA": 21.3}, {"member": "P", "note": "No value, as the polar phase distorted past our own limits for counting it as that phase, or changed its variant."}]}, {"quantity": "the polarisation that reverses by the tetragonal structure, in μC/cm²", "methods_and_checks": ["DFT, from structures that the learned potential PET-MAD proposed. Each semilocal functional has its own relaxations, and any other method is a single point on those of r²SCAN+rVV10. The nearest checks against measurements follow, for r²SCAN+rVV10. The polarisation by the tetragonal route, against spontaneous ones inferred from Y-doped HfO2 films: 12% off on 3 values (mark 20%). This met our marks. That polarisation, against √3 times the remanent one of (111) HfO2 films with Ce, Y or Zr: 2.1 times as large on 5 values (mark 20%); the changes are 46% off; 2 of 2 go the right way. This missed our marks. A remanent value counts only the part of a film that is polar and switches."], "members": [{"member": "Nb", "r²SCAN+rVV10": 49.5, "r²SCAN": 46.4, "PBEsol": 50.1, "LDA": 53.3}, {"member": "Ta", "r²SCAN+rVV10": 49.3, "r²SCAN": 46.3, "PBEsol": 49.9, "LDA": 53.1}, {"member": "V", "note": "Its own record lists a doubt. In r²SCAN, the reversed state of the route by the tetragonal structure relaxed to a structure nearer to the Pbcn phase.", "r²SCAN+rVV10": 34.8, "PBEsol": 36.2, "LDA": 51.1}, {"member": "P", "note": "No value, as the polar phase distorted past our own limits for counting it as that phase, or changed its variant."}], "agreement": {"margin": 0.3, "all methods": {"on_each_member's_sign": {"agree": 3, "disagree": 0}, "on_each_pair's_order": {"agree": 2, "disagree": 0, "too_close_to_tell": 1}}, "PBEsol against r²SCAN+rVV10": {"on_each_member's_sign": {"agree": 3, "disagree": 0}, "on_each_pair's_order": {"agree": 2, "disagree": 0, "too_close_to_tell": 1}, "mean_difference": 0.867, "mean_absolute_difference_as_percent_of_the_mean_size": 1.9, "mean_absolute_difference_in_changes_between_members_as_percent_of_their_mean_size": 5.4}, "LDA against r²SCAN+rVV10": {"on_each_member's_sign": {"agree": 3, "disagree": 0}, "on_each_pair's_order": {"agree": 2, "disagree": 0, "too_close_to_tell": 1}, "mean_difference": 7.97, "mean_absolute_difference_as_percent_of_the_mean_size": 17.9, "mean_absolute_difference_in_changes_between_members_as_percent_of_their_mean_size": 85.0}, "r²SCAN against r²SCAN+rVV10": {"on_each_member's_sign": {"agree": 2, "disagree": 0}, "on_each_pair's_order": {"agree": 0, "disagree": 0, "too_close_to_tell": 1}, "mean_difference": -3.05, "mean_absolute_difference_as_percent_of_the_mean_size": 6.2, "mean_absolute_difference_in_changes_between_members_as_percent_of_their_mean_size": null}}}, {"quantity": "the polarisation that reverses across the cation planes, in μC/cm²", "methods_and_checks": ["DFT, from structures that the learned potential PET-MAD proposed. Each semilocal functional has its own relaxations, and any other method is a single point on those of r²SCAN+rVV10. The nearest checks against measurements follow, for r²SCAN+rVV10. The polarisation by the tetragonal route, against spontaneous ones inferred from Y-doped HfO2 films: 12% off on 3 values (mark 20%). This met our marks. That polarisation, against √3 times the remanent one of (111) HfO2 films with Ce, Y or Zr: 2.1 times as large on 5 values (mark 20%); the changes are 46% off; 2 of 2 go the right way. This missed our marks. A remanent value counts only the part of a film that is polar and switches."], "members": [{"member": "Nb", "r²SCAN+rVV10": 74.0, "r²SCAN": 76.8, "PBEsol": 73.5, "LDA": 71.9}, {"member": "Ta", "r²SCAN+rVV10": 74.1, "r²SCAN": 76.8, "PBEsol": 73.5, "LDA": 72.1}, {"member": "V", "r²SCAN+rVV10": 90.2, "r²SCAN": 93.3, "PBEsol": 89.0, "LDA": 84.3}, {"member": "P", "note": "No value, as the polar phase distorted past our own limits for counting it as that phase, or changed its variant."}], "agreement": {"margin": 0.3, "all methods": {"on_each_member's_sign": {"agree": 3, "disagree": 0}, "on_each_pair's_order": {"agree": 2, "disagree": 0, "too_close_to_tell": 1}}, "r²SCAN against r²SCAN+rVV10": {"on_each_member's_sign": {"agree": 3, "disagree": 0}, "on_each_pair's_order": {"agree": 2, "disagree": 0, "too_close_to_tell": 1}, "mean_difference": 2.87, "mean_absolute_difference_as_percent_of_the_mean_size": 3.6, "mean_absolute_difference_in_changes_between_members_as_percent_of_their_mean_size": 2.5}, "PBEsol against r²SCAN+rVV10": {"on_each_member's_sign": {"agree": 3, "disagree": 0}, "on_each_pair's_order": {"agree": 2, "disagree": 0, "too_close_to_tell": 1}, "mean_difference": -0.767, "mean_absolute_difference_as_percent_of_the_mean_size": 1.0, "mean_absolute_difference_in_changes_between_members_as_percent_of_their_mean_size": 4.3}, "LDA against r²SCAN+rVV10": {"on_each_member's_sign": {"agree": 3, "disagree": 0}, "on_each_pair's_order": {"agree": 2, "disagree": 0, "too_close_to_tell": 1}, "mean_difference": -3.33, "mean_absolute_difference_as_percent_of_the_mean_size": 4.2, "mean_absolute_difference_in_changes_between_members_as_percent_of_their_mean_size": 24.1}}}]}